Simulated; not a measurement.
{"formula": "Zr2Pd3Zn", "space_group": "P4mm", "property": "electric field gradients and quadrupole couplings", "method": {"name": "r²SCAN", "program": "our DFT code", "known_error": "In our tests on 74 crystals, 83 quadrupole couplings of various elements lay typically 10% from the measured ones, and within 25% four times in five, though small ones can be far off."}, "notes": ["The gradients are for atoms at rest. Vzz is the tensor's principal value of largest size. A coupling is the size of eQVzz/h, for the isotope's tabulated quadrupole moment Q (Stone, IAEA, INDC(NDS)-0833, 2021). A site's number counts its element's sites in the structure's order."], "caution": "Some of these results are doubtful; see the notes after them.", "values": {"sites": {"Zr1": {"Vzz_1e21_V_per_m2": -0.76, "asymmetry": 0.0, "isotope": "91Zr", "quadrupole_coupling_size_MHz": 3.23, "highest_NQR_line_MHz": 0.968}, "Zr2": {"Vzz_1e21_V_per_m2": 2.14, "asymmetry": 0.0, "isotope": "91Zr", "quadrupole_coupling_size_MHz": 9.09, "highest_NQR_line_MHz": 2.73}, "Pd1": {"Vzz_1e21_V_per_m2": -7.37, "asymmetry": 0.0, "isotope": "105Pd", "quadrupole_coupling_size_MHz": 118, "highest_NQR_line_MHz": 35.3}, "Pd2": {"Vzz_1e21_V_per_m2": -1.56, "asymmetry": 0.0, "isotope": "105Pd", "quadrupole_coupling_size_MHz": 24.9, "highest_NQR_line_MHz": 7.46}, "Pd3": {"Vzz_1e21_V_per_m2": -7.52, "asymmetry": 0.0, "isotope": "105Pd", "quadrupole_coupling_size_MHz": 120, "highest_NQR_line_MHz": 36.0}, "Zn": {"Vzz_1e21_V_per_m2": -1.36, "asymmetry": 0.0, "Vzz_axis": "along c (along its bonds to Pd and Zr)", "isotope": "67Zn", "quadrupole_coupling_size_MHz": 4.02, "highest_NQR_line_MHz": 1.21}}}, "structure": {"cell": {"a": 3.464, "c": 8.568}, "sites": [["Zr", "1a", 0, 0, 0], ["Zr", "1b", 0.5, 0.5, 0.485], ["Pd", "1a", 0, 0, 0.3316], ["Pd", "1a", 0, 0, 0.672], ["Pd", "1b", 0.5, 0.5, 0.1458], ["Zn", "1b", 0.5, 0.5, 0.8172]], "relaxed_in": "r²SCAN", "starting_structure": "a calculated one from the Open Quantum Materials Database"}, "ground_state": {"method": "r²SCAN", "program": "our DFT code", "energy_above_hull_meV_per_atom": 0, "magnetic_order": "none"}, "notes_on_the_results": {"notes": ["The gradient at Pd1, Pd2 and Pd3 is what is left of large parts that cancel. In our repeats of gradients over 0.3 × 10²¹ V/m² that passed our other checks, our DFT code's and VASP's sizes differed by over a quarter at 3 of 36 sites of Pd and 12 of 55 of Pt.", "At Zr1, Zr2, Pd1, Pd2 and Pd3, a coarser mesh of k-points may change the gradient by up to a quarter, or by 0.04 × 10²¹ V/m² where it is small."]}, "run_times": {"this_property": ["Our DFT code, r²SCAN single point with electric field gradients (6 atoms, 3,888 k-points): 23 s on 16 vCPUs (AMD EPYC).", "Our DFT code, r²SCAN single point with electric field gradients (6 atoms, 1,690 k-points): 32 s on 4 vCPUs (AMD EPYC).", "Together these used 8.3 vCPU-minutes."]}}